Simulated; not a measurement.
{"formula": "Ti4Au3Al2", "space_group": "C2/m", "property": "Mössbauer parameters", "of": {"nucleus": "197Au"}, "method": {"name": "r²SCAN", "program": "dft", "known_error": "Those of linear gold(I) were 11 to 38% too small, and those of square-planar gold(III) up to 1.9 mm/s off, most of all where the measured one is near zero. These runs use the DFT code's usual PAW data, as the ground state did."}, "notes": ["The hyperfine field rests on the calculated magnetic order, leaves out its orbital and dipolar parts, which can be as large, and isn't given as a value. It has hardly been tested at this nucleus, and may be several times off.", "Spin–orbit coupling is left out, which can move the gradients at and beside Au. In our tests it moved some heavy elements' by next to nothing, and Bi's in Bi₂Se₃ by over half.", "The gradients are those of the magnetic state, whose order, uneven filling of the orbitals or slight distortion can give a site a gradient or an asymmetry that the structure's symmetry forbids.", "The line was fitted to shifts from −1.47 to +2.45 mm/s, so one outside that range may be further off.", "The remaining notes are on the crystal's structure and ground state.", "r²SCAN can give a metal moments that are too large, or that the real one lacks, and can choose the wrong order."], "values": {"sites": {"Au1": {"isomer_shift_mm_per_s": null, "quadrupole_splitting_mm_per_s": -2.4, "Vzz_1e21_V_per_m2": -22.5, "asymmetry": 0.16, "Vzz_axis": "at 67° to its shortest bond (to Al)", "contact_hyperfine_field_T": null}, "Au2": {"isomer_shift_mm_per_s": null, "quadrupole_splitting_mm_per_s": 1.12, "Vzz_1e21_V_per_m2": 10.4, "asymmetry": 0.24, "Vzz_axis": "at 90° to its shortest bond (to Al)", "contact_hyperfine_field_T": null}}}, "structure": {"cell": {"a": 9.96, "b": 4.404, "c": 6.99, "beta": 103.53}, "sites": [["Ti", "4i", 0.1117, 0, 0.6682], ["Ti", "4i", 0.3339, 0, 0.9983], ["Au", "2a", 0, 0, 0], ["Au", "4i", 0.4132, 0, 0.6266], ["Al", "4i", 0.2054, 0, 0.3022]], "relaxed_in": "r²SCAN", "starting_structure": "a calculated one from the Alexandria database"}, "ground_state": {"method": "r²SCAN", "program": "dft", "energy_above_hull_meV_per_atom": 87, "magnetic_order": "antiferromagnetic"}, "notes_on_the_results": {"notes": ["The parameters are for atoms at rest. Velocities are for the γ ray of 77.3 keV. The splitting has the sign of eQVzz, for the ground level's tabulated quadrupole moment Q of +547 mb (Stone, IAEA, INDC(NDS)-0833, 2021). A site's number counts its element's sites in the structure's order.", "At Au1 the isomer shift comes out as +5.97 mm/s.", "At Au1 the calculation gives a contact hyperfine field of size 5.8 T.", "At Au2 the isomer shift comes out as +4.28 mm/s.", "At Au2 the calculation gives a contact hyperfine field of size 4.2 T.", "By Löwdin's projections in the DFT code, Au1's d orbitals hold 9.54 electrons, and dxy + dx²−y² − (dxz + dyz)/2 − dz² is +0.04, with z along the axis of Vzz; Au2's d orbitals hold 9.55 electrons, and dxy + dx²−y² − (dxz + dyz)/2 − dz² is −0.03, with z along the axis of Vzz. These counts move charge from anions to cations, so they compare only between sites with like neighbours, and to about 0.03 electron. A positive imbalance makes Vzz more positive, but uneven p orbitals, which aren't counted, often outweigh it.", "The isomer shift is against a source in Pt, from the density at the nucleus by a straight line that is fitted to the measured shifts of 12 sites. It misses those by nearly a fifth of their range, so the shift isn't given as a value."]}, "run_times": {"this_property": ["r²SCAN single point with electric field gradients (18 atoms, 630 k-points, spin-polarised): 2.5 min on 16 vCPUs (Intel Xeon).", "r²SCAN single point with electric field gradients on a coarser k-mesh as a check (18 atoms, 288 k-points, spin-polarised): 2.0 min on 16 vCPUs (Intel Xeon).", "r²SCAN single point (18 atoms, 360 k-points, spin-polarised): 3.1 min on 16 vCPUs (Intel Xeon).", "Together these used 2.0 vCPU-hours."]}}